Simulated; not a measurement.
{"formula": "LaSe", "space_group": "Fm-3m", "property": "relaxed structure and ground state", "method": {"name": "revPBE", "program": "dft", "in_general": "The crystal is relaxed with density functional theory in a plane-wave PAW code, using revPBE, a GGA functional, with spin. DFT starts from a learned potential's guess (PET-MAD or PET-OMat) where that lies near the starting structure, and from the starting structure too where the guess goes far. A few collinear magnetic orders are tried wherever a moment survives, and the relaxation keeps the starting symmetry unless such an order lowers it. All this is at 0 K, for perfectly ordered crystals, without zero-point energy, spin–orbit coupling, a Hubbard U or long-range dispersion forces."}, "values": {"volume_Å3_per_atom": 28.99, "density_g_per_cm3": 6.24, "formation_energy_eV_per_atom": -1.929, "band_gap_eV": 0.0, "magnetic_order": "none"}, "structure": {"cell": {"a": 6.144}, "sites": [["La", "4a", 0, 0, 0], ["Se", "4b", 0.5, 0.5, 0.5]], "relaxed_in": "revPBE", "starting_structure": "a measured one from the Crystallography Open Database", "before_relaxation": {"space_group": "Fm-3m", "cell": {"a": 6.044}, "sites": [["La", "4a", 0, 0, 0], ["Se", "4b", 0.5, 0.5, 0.5]]}}, "measured": ["Measured at an unlisted temperature: a = 6.044 Å (Inorganic Materials (USSR) 5, 217, 1969; COD 1539378). The relaxed volume is 5.0% larger."], "notes_on_the_results": {"notes": ["Relaxed LaSe: space group Fm-3m, 2 atoms in the primitive cell, 28.99 Å³ per atom, 6.24 g/cm³", "Neighbours: La has 6 Se at 3.07 Å [LaSe₆ octahedron]. Se has 6 La at 3.07 Å.", "Formation energy: −1.929 eV per atom, from double hcp La (space group P6_3/mmc) and trigonal Se (space group P3_121).", "Magnetism: no moments. No lower state came from starting with parallel or opposed spins.", "Band gap (revPBE): none, so it is a metal. The density of states at the Fermi level, averaged over about 0.1 eV, is 0.71 per eV per atom."]}, "run_times": {"this_calculation": ["revPBE single point, 7 runs: from 1 s (2 atoms, 1,024 k-points, light settings) to 14 s (4 atoms, 512 k-points, spin-polarised, light settings) on 4 vCPUs, summing to 35 s.", "revPBE relaxation, 2 runs (2 atoms): 12 s (15×15×15 k-mesh, 4 steps) and 15 s (12×12×12 k-mesh, 5 steps) on 4 vCPUs (Intel Xeon).", "revPBE single point with band energies (2 atoms, 9×9×9 k-mesh, bands at 132 k-points): 3 s on 4 vCPUs (Intel Xeon).", "Together these used 4.3 vCPU-minutes."]}}